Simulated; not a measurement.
{"formula": "NiPd6In", "space_group": "P4/mmm", "property": "electric field gradients and quadrupole couplings", "method": {"name": "r²SCAN", "program": "our DFT code", "known_error": "These runs use our DFT code's usual PAW data, as the ground state did."}, "notes": ["The gradients are for atoms at rest. Vzz is the tensor's principal value of largest size. A coupling is the size of eQVzz/h, for the isotope's tabulated quadrupole moment Q (Stone, IAEA, INDC(NDS)-0833, 2021). A site's number counts its element's sites in the structure's order.", "Spin–orbit coupling is left out, which can move the gradients at and beside In. In our tests it moved some heavy elements' by next to nothing, and Bi's in Bi₂Se₃ by over half.", "The remaining notes are on the crystal's structure and ground state.", "r²SCAN can give a metal moments that are too large, or that the real one lacks, and can choose the wrong order."], "caution": "Some of these results are doubtful; see the notes after them.", "structure": {"cell": {"a": 3.938, "c": 7.756}, "sites": [["Ni", "1a", 0, 0, 0], ["Pd", "1c", 0.5, 0.5, 0], ["Pd", "1d", 0.5, 0.5, 0.5], ["Pd", "4i", 0, 0.5, 0.2381], ["In", "1b", 0, 0, 0.5]], "relaxed_in": "r²SCAN", "starting_structure": "a calculated one from the Alexandria database"}, "values": {"sites": {"Ni": {"Vzz_1e21_V_per_m2": 1.28, "asymmetry": 0.23, "isotope": "61Ni", "quadrupole_coupling_size_MHz": 5.0, "highest_NQR_line_MHz": 2.52}, "Pd1": {"Vzz_1e21_V_per_m2": -0.48, "asymmetry": 0.28, "isotope": "105Pd", "quadrupole_coupling_size_MHz": 7.7, "highest_NQR_line_MHz": 2.28}, "Pd2": {"Vzz_1e21_V_per_m2": -4.55, "asymmetry": 0.11, "isotope": "105Pd", "quadrupole_coupling_size_MHz": 72.6, "highest_NQR_line_MHz": 21.7}, "Pd3": {"Vzz_1e21_V_per_m2": -3.06, "asymmetry": 0.05, "isotope": "105Pd", "quadrupole_coupling_size_MHz": 48.8, "highest_NQR_line_MHz": 14.6}, "In": {"Vzz_1e21_V_per_m2": 1.15, "asymmetry": 0.42, "Vzz_axis": "at right angles to c", "isotope": "115In", "quadrupole_coupling_size_MHz": 21.4, "highest_NQR_line_MHz": 3.52}}}, "ground_state": {"method": "r²SCAN", "program": "our DFT code", "energy_above_hull_meV_per_atom": 57, "magnetic_order": "ferromagnetic", "kind_of_order_is_decided_in_this_method": false}, "notes_on_the_results": {"notes": ["By Löwdin's projections in our DFT code, In's p orbital along the axis of Vzz holds 0.68 electrons, and the two across it 0.71 each on average. These counts move charge from anions to cations, so they compare only between sites with like neighbours, and to about 0.03 electron. In our tests an imbalance of under 0.2 electron followed the gradient poorly.", "The gradient at Pd1, Pd2 and Pd3 is what is left of large parts that cancel. In our repeats of gradients over 0.3 × 10²¹ V/m² that passed our other checks, our DFT code's and VASP's sizes differed by over a quarter at 3 of 36 sites of Pd.", "The gradient at Ni is less sure than the known error says. In our repeats of gradients over 0.3 × 10²¹ V/m² that passed our other checks, our DFT code's and VASP's sizes differed by over a quarter at 17 of 48 sites of Ni, against 4% of the sites of most other elements.", "At Ni, Pd1, Pd2 and Pd3, a coarser mesh of k-points may change the gradient by up to a quarter, or by 0.04 × 10²¹ V/m² where it is small.", "The gradients are those of the magnetic state, whose order, uneven filling of the orbitals or slight distortion can give a site a gradient or an asymmetry that the structure's symmetry forbids. Where it makes a site's atoms differ, the largest is given. Vzz runs from −3.06 to −2.33 at Pd3. An NQR line leaves out the hyperfine field of that order, which would split it.", "The remaining notes are on the crystal's structure and ground state.", "The magnetic order is undecided, since the lowest states are too close to rank with confidence.", "A distortion to a lower symmetry strains the crystal by up to 0.3% and shifts atoms by up to 0.02 Å, which is averaged out in the structure that is given."]}, "run_times": {"this_property": ["Our DFT code, r²SCAN single point with electric field gradients (16 atoms, 784 k-points, spin-polarised): 5.3 min on 16 vCPUs (Intel Xeon).", "Our DFT code, r²SCAN single point with electric field gradients on a coarser k-mesh as a check (16 atoms, 400 k-points, spin-polarised): 1.9 min on 16 vCPUs (Intel Xeon).", "Our DFT code, r²SCAN single point, with its SCF unconverged (16 atoms, 400 k-points, spin-polarised): 5.7 min on 16 vCPUs (AMD EPYC).", "Our DFT code, r²SCAN single point (16 atoms, 400 k-points, spin-polarised): 9.2 min on 32 vCPUs (AMD EPYC).", "Together these used 8.3 vCPU-hours."]}}